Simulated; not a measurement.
{"formula": "BiF5", "space_group": "I4/m", "property": "electronic permittivity and Born charges", "method": {"name": "HSE06 perturbation theory, with the ions held, on the structure from r²SCAN+rVV10", "program": "dft", "known_error": "In our tests of HSE06 on 19 crystals without moments, the electronic permittivity was typically 2% from the measured one, and at worst 35% too low."}, "notes": ["The indices and the reflectance, at normal incidence, hold well below the gap and above the vibrations, and the polarisability is by Clausius and Mossotti's relation. A single permittivity is a mean over directions, and the single index and the reflectance follow from the mean electronic permittivity. The principal indices are listed lowest first, and the birefringence is their spread.", "Tensors have x along a and y in the plane of a and b, and a Born tensor is that of the atom at its site's listed position, with a row for each direction of the field. An element's sites are numbered in the structure's order.", "The structure's stability wasn't tested in HSE06.", "The values leave out spin–orbit coupling.", "The remaining notes are on the crystal's structure and ground state.", "The gap of a halide in r²SCAN+rVV10 is typically 25 to 35% too narrow, by our tests."], "caution": "The crystal's structure or ground state is in some doubt; see the notes after the results.", "values": {"electronic_permittivity": 2.48, "refractive_index": 1.57, "principal_refractive_indices": [1.573, 1.576, 1.576], "birefringence": 0.002, "reflectance_below_the_gap": 0.05, "electronic_polarisability_Å3_per_formula_unit": 6.65, "electronic_permittivity_tensor": [[2.48, 0, 0], [0, 2.48, 0], [0, 0, 2.48]], "born_charges_e": [{"site": "Bi", "mean": 4.36, "tensor": [[3.87, -0.12, 0], [0.12, 3.87, 0], [0, 0, 5.35]]}, {"site": "F1", "mean": -1.37, "tensor": [[-0.6, 0.04, 0], [-0.04, -0.6, 0], [0, 0, -2.91]]}, {"site": "F2", "mean": -0.75, "tensor": [[-0.7, -0.17, 0], [-0.2, -0.93, 0], [0, 0, -0.61]]}]}, "structure": {"cell": {"a": 6.29, "c": 4.26}, "sites": [["Bi", "2a", 0, 0, 0], ["F", "2b", 0, 0, 0.5], ["F", "8h", 0.1019, 0.2955, 0]], "relaxed_in": "r²SCAN+rVV10", "starting_structure": "a measured one from the Crystallography Open Database"}, "ground_state": {"method": "r²SCAN+rVV10", "program": "dft", "energy_above_hull_meV_per_atom": 0, "magnetic_order": "none"}, "notes_on_the_results": {"notes": ["The remaining notes are on the crystal's structure and ground state.", "Its volume ends 8% smaller than in the measured structure from which it began. The calculation leaves out thermal and zero-point expansion.", "Learned potentials relaxed some other structures of this formula and put them higher, and DFT didn't calculate them, so one may still be lower."]}, "run_times": {"this_property": ["HSE06 single point (6 atoms, 32 k-points): 6 s on 16 vCPUs (AMD EPYC).", "HSE06 DFPT permittivity and Born charges with their ground state (6 atoms, 32 k-points, 64-point k-mesh for the field's response in a reduced basis, 3×3×3 k-mesh for the exact exchange in that response): 4.3 min on 16 vCPUs (AMD EPYC).", "Together these used 71 vCPU-minutes."]}}